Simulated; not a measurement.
{"formula": "Ge2SbS3", "space_group": "P2_1/m", "property": "relaxed structure and formation energy", "method": {"name": "r²SCAN+rVV10", "program": "dft", "known_error": "On crystals of molecules or chains in our tests, it missed measured formation enthalpies by 0.07 eV per atom and volumes by 3% on average. Its competing phases and elements may have used any of our builds. Put on one zero, their energies agreed within 0.13 meV per atom in nine of ten, but about one magnetic run in fifty ended in another state."}, "notes": ["The values with spin–orbit coupling rest on a further run, with no atom moved. All the others leave it out.", "The hull is built from a list of measured and predicted phases of these elements, in the same method. Most of those were relaxed by a learned potential and then loosely by DFT, which in a few left the potential's cell as it was.", "The states at the Fermi level are averaged over about 0.1 eV.", "A label such as Ge1 counts that element's sites, in the structure's order.", "Our list of phases has no other structure of this formula, so none was compared."], "structure": {"cell": {"a": 7.527, "b": 3.557, "c": 10.541, "beta": 89.38}, "sites": [["Ge", "2e", 0.0119, 0.25, 0.3651], ["Ge", "2e", 0.3509, 0.25, 0.0454], ["Sb", "2e", 0.2534, 0.25, 0.7843], ["S", "2e", 0.522, 0.25, 0.2599], ["S", "2e", 0.8292, 0.25, 0.8974], ["S", "2e", 0.8137, 0.25, 0.5449]], "relaxed_in": "r²SCAN+rVV10", "before_relaxation": {"source": "a calculated one from the Alexandria database", "space_group": "P2_1/m", "cell": {"a": 7.859, "b": 3.575, "c": 11.049, "beta": 90.56}, "sites": [["Ge", "2e", 0.0075, 0.25, 0.3704], ["Ge", "2e", 0.3563, 0.25, 0.0511], ["Sb", "2e", 0.2336, 0.25, 0.7998], ["S", "2e", 0.5535, 0.25, 0.2494], ["S", "2e", 0.8111, 0.25, 0.884], ["S", "2e", 0.8197, 0.25, 0.5424]]}}, "values": {"formation_energy_eV_per_atom": -0.179, "energy_above_hull_meV_per_atom": 120, "cohesive_energy_eV_per_atom": 3.54, "band_gap_eV": 0.0, "states_at_fermi_level_per_eV_per_atom": 0.21, "unenhanced_sommerfeld_coefficient_mJ_per_K2_per_mol_of_atoms": 0.5, "density_g_per_cm3": 4.27, "volume_Å3_per_atom": 23.52, "magnetic_order": "none", "formation_energy_with_spin_orbit_eV_per_atom": -0.177, "band_gap_with_spin_orbit_eV": 0.0, "states_at_fermi_level_with_spin_orbit_per_eV_per_atom": 0.22, "dimensions_of_bonding": 1, "is_polar": false, "nearest_neighbours_Å": {"Ge–S": 2.31, "Sb–S": 2.49}, "neighbours": {"Ge1": "3 S (1 at 2.40 and 2 at 2.41 Å) [GeS₃ trigonal pyramid]", "Ge2": "3 S (2 at 2.31 and 1 at 2.61 Å, the nearest two 101° apart) and 1 Sb at 2.86 Å [GeS₃, with angles of 94 and 101°]", "Sb": "2 S at 2.49 Å (91° apart) and 1 Ge at 2.86 Å [1 more S at 3.40 Å]", "S1": "2 Sb at 2.49 Å and 1 Ge at 2.61 Å", "S2": "2 Ge at 2.31 Å (101° apart)", "S3": "3 Ge (1 at 2.40 and 2 at 2.41 Å)"}, "shortest_distances_of_other_pairs_Å": {"Ge–Ge": 3.01, "Sb–Sb": 3.56}, "lowest_mixture_of_other_formulas": [{"formula": "GeS2", "space_group": "I-42d", "share_of_atoms": 0.75, "formation_energy_eV_per_atom": -0.399, "structure_is_from": "the Materials Project"}, {"formula": "Sb", "share_of_atoms": 0.167}, {"formula": "Ge", "share_of_atoms": 0.083}], "energy_above_that_mixture_meV_per_atom": 120}, "notes_on_the_results": {"notes": ["DFT reaches this structure both by itself and after a learned potential has taken the relaxation's first steps. No distortion of lower symmetry was looked for, except any that an order of spins or orbitals brings, so the crystal may be unstable against one.", "Through its 3 S, Ge1 shares edges with 2 Ge, and corners with 2 Ge (Ge–S–Ge 95°). Through its 3 S, Ge2 shares corners with 2 Ge (Ge–S–Ge 101°). That count leaves out Sb.", "The strongest bonds, judged by their lengths, form chains, and the shortest contact between those is Ge–Sb at 3.11 Å.", "The formation energy is relative to diamond Ge, rhombohedral Sb and orthorhombic S₈.", "No moments survive from a start with parallel spins.", "Its electrons could fill whole bands, but these overlap the next by at least 1.23 eV."]}, "run_times": {"relaxation_and_ground_state": ["The learned potential PET-MAD, first guess at the structure, which DFT may not use (12 atoms): 12 s on 4 vCPUs (Intel Xeon).", "r²SCAN+rVV10 single point, 2 runs (12 atoms, 30 k-points, spin-polarised): 14 to 19 s each on 4 vCPUs (Intel Xeon).", "r²SCAN+rVV10 single point, 2 runs (12 atoms, 120 k-points, light settings): 6 s and 10 s (spin-polarised) on 16 vCPUs (AMD EPYC).", "r²SCAN+rVV10 relaxation, 4 runs (12 atoms): from 8 s (48 k-points, 8 steps) to 26 s (140 k-points, 13 steps) on 16 vCPUs (AMD EPYC), summing to 67 s.", "r²SCAN+rVV10 single point with band energies (12 atoms, 162 k-points, bands at 241 k-points): 18 s on 16 vCPUs (AMD EPYC).", "r²SCAN+rVV10 single point with density of states (12 atoms, 72 k-points, 576-point k-mesh for the density of states): 10 s on 16 vCPUs (AMD EPYC).", "r²SCAN+rVV10+SOC single point with density of states (12 atoms, 72 k-points, 576-point k-mesh for the density of states): 31 s on 16 vCPUs (AMD EPYC).", "Together these used 41 vCPU-minutes."]}}